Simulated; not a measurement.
{"film": "amorphous InGaZnO₄ (cooled at 270 K/ps)", "defect": "one H in an oxygen vacancy", "method": "Plane-wave PAW DFT in VASP 6.6.1, with the potentials In_d, Ga_d_GW, Zn, O and H, at 450 eV, in a periodic amorphous cell of about 72 metal atoms, made self-consistent at the one k-point (¼, ¼, ¼). Each run begins with a rough one in PBEsol, which in a charged cell gives a BRMIX warning, as it starts from neutral atoms. Every run is a single point at a structure that r²SCAN relaxed in our DFT code, in a cell that a learned potential had quenched. A defect's structure is a minimum from a search about one site. It needn't be the lowest there, nor its charge the stable one. The cell has one defect for about 100 O, and a uniform background cancels any charge. Its O are matched to the perfect film's by the least movement, which also names any vacant site, and a distance from the defect is from the nearest of that site and its H. r²SCAN and LAK are meta-GGAs, and HSE06 is a screened hybrid. A shift is a core electron's binding energy, as XPS sees it, less its element's mean in the perfect cell. An initial-state shift has no hole, and is that of the depth of r²SCAN's 1s level, for the metals too. A shift with the hole comes from the cost in total energy of taking an electron from one atom's O 1s, In 3d, Ga 2p or Zn 2p shell and out of the cell, while the valence electrons relax, without spin, and the atoms and the other core electrons are held. That cost less the 1s level's depth is set against its mean over eight O, or two atoms of that metal, drawn at random from the perfect cell, and the difference is added to the initial-state shift. A defect's cell is aligned with the perfect one on the levels of the half of the atoms that lie furthest from the defect. The atoms described are any hydroxyl's O, the nearest metal to any H on metal and, where electrons are trapped, the nearby metal or pair of metals whose spheres gain most s electrons in r²SCAN. Beside an H, those must also match the metals that hold the electrons in our DFT code. If that leaves no O or no metal, the most changed one is added, which is that within 4 Å whose 1s level the defect moves most, up or down. In, Ga and Zn count as bonded to O within 2.65, 2.35 and 2.5 Å, and to H within 2.45, 2.2 and 2.25, and H to O within 1.3.", "film's_making": "The film is modelled by 8 cubic, periodic and stoichiometric cells of 168 atoms, with no surface and no hydrogen of their own. A learned potential cooled each from a melt, at 270 K/ps from 1,900 to 700 K, at no pressure. r²SCAN relaxed the cells to zero pressure, though a cube keeps a shear stress of about 1 GPa, and aged them: it put a vacancy (neutral, and +2) or a proton at each O, or a hydride beside each metal atom, relaxed, undid that and relaxed again, and kept any form that was over 0.04 eV lower with no O–O or metal–metal bond. A wider search can still find lower ones. A sputtered or ALD film isn't made so, and its structure may differ.", "known_errors": "An initial-state shift can have the wrong sign beside a defect: in our first 450 or so defects, r²SCAN's hole added 0.4 to 1.0 eV at a hydroxyl, and took 0.3 to 1.0 eV from a metal with trapped electrons, 0.2 ± 0.1 from a hydride's metal and 0.1 ± 0.2 from an O beside a vacancy. Beside a charged defect that was alone, with no free carriers, the shifts would be roughly 0.2 eV higher for each positive charge and lower for each negative one, which can be 100% of them, and that isn't added. The few drawn atoms leave the zero of the shifts with a hole unsure by about 0.04 eV, or 8% of a shift of 0.5 eV. In five defects' cells, a cutoff of 600 eV or four k-points moved r²SCAN's shifts by at most 0.01 eV, or 2% of their mean size. Between gases, such shifts were within about 5% of those of PySCF with all electrons, though each metal had only two or three gases. No larger cell was tried, and no second code has repeated a film.", "lab_check": "Against hydroxyls' measured O 1s shifts in eight crystalline hydroxides and oxyhydroxides, r²SCAN's were 14% (0.16 eV) off on average, mostly too small, which passes our bar of 25%. LAK's and HSE06's were 12% off. In amorphous InGaZnO₄, ZnGa₂O₄ and ZnAl₂O₄, seven separations of O 1s from a metal's line, less the same in that metal's own oxide, were 92% (0.23 eV) off in r²SCAN, which misses that bar, though the sources themselves scatter by 0.1 to 0.3 eV. The shifts of metal–metal bonds in GaSe and InSe had the right sign and were 33% too small, but are too few for a test. No shift at a vacancy or a hydride was checked.", "series": "XPS shifts: single H atoms in oxygen vacancies in amorphous InGaZnO₄ (cooled at 270 K/ps)", "cell": {"name": "cell 1, site 88", "atoms_with_no_defect": "In24 Ga24 Zn24 O96", "side_Å": 13.06, "film's_density_g/cm³": 5.75}, "charge": "−1", "hydrogen_is": "H on metal", "metals_about_the_vacant_site_in_the_perfect_film": "In2Ga", "atoms_within_4_Å_of_the_defect_or_described_below,_by_their_numbers_in_this_cell,_xyz_in_Å": "the vacant site: 0.57 0.82 1.04; H 167: 0.00 0.00 0.00; Ga 41: -0.87 -0.68 1.07; In 1: 0.32 2.41 1.81; In 6: 2.89 1.27 1.31; O 164: -0.30 1.89 -1.90; O 88: -0.11 -1.35 2.57; O 138: 2.77 -0.81 0.99; O 81: -2.18 -1.74 0.31; O 115: -1.62 2.82 0.75; O 153: 1.04 3.67 0.23; O 163: -2.22 0.30 2.04; Ga 24: -1.92 2.14 -0.99; O 123: 2.82 1.61 -0.84; Ga 42: 0.18 0.57 -3.09; O 127: 1.65 -0.43 -2.67; O 75: -2.89 0.62 -1.14; In 18: 1.70 -2.21 2.26; In 5: 1.54 3.00 -1.63; O 133: 3.07 2.16 3.29; O 148: -1.00 3.18 3.44; Zn 68: -2.52 2.18 2.62; In 22: -3.75 -0.33 0.63; O 159: 2.20 -0.76 4.12; In 23: 3.54 -0.10 -1.77", "about_this_form": ["In r²SCAN this form's highest filled level lies over the conduction edge or within 0.3 eV of it, so in a larger cell the band may take its electrons.", "Its H is bonded as at charge +1, and metals nearby trap the two further electrons. Except in Ga-rich films with no In, such forms nearly always lie over their site's form at +1 in HSE06, even with the Fermi level at the conduction edge."], "atoms": [{"line": "O 1s of atom 133", "is": "the most changed O within 4 Å", "neighbours_(and_how_many_O_each_metal_has)": "Ga at 1.84 Å (4 O), In at 2.15 Å (6 O), In at 2.18 Å (4 O)", "from_the_defect_Å": 3.61, "in_the_perfect_film": "Ga at 1.86 Å (4 O), In at 2.15 Å (6 O), In at 2.35 Å (6 O), In at 2.45 Å (6 O)", "moved_from_there_Å": 0.8, "initial-state_shift_in_r²SCAN_eV": -0.48, "of_which_the_change_from_the_perfect_film_eV": -0.69, "shift_with_the_hole_eV": {"r²SCAN": -0.72, "LAK": -0.74, "HSE06": -0.77}}, {"line": "Ga 2p of atom 41", "is": "the nearest metal to an H on metal", "neighbours": "O at 1.81, 1.84 and 1.94 Å; H at 1.54 Å; nearest metal In at 2.94 Å", "from_the_defect_Å": 1.54, "in_the_perfect_film": "O at 1.80, 1.81, 1.84 and 1.91 Å; nearest metal In at 3.00 Å", "moved_from_there_Å": 0.38, "initial-state_shift_in_r²SCAN_eV": -0.22, "of_which_the_change_from_the_perfect_film_eV": -0.09, "shift_with_the_hole_eV": {"r²SCAN": -0.34, "LAK": -0.35, "HSE06": -0.42}}, {"line": "In 3d of atom 1", "is": "a metal with a share of the trapped electrons", "neighbours": "O at 2.14, 2.24, 2.25 and 2.48 Å; nearest metal In at 2.86 Å", "from_the_defect_Å": 1.78, "in_the_perfect_film": "O at 2.07, 2.10, 2.11, 2.15, 2.26 and 2.45 Å; nearest metal Ga at 2.98 Å", "moved_from_there_Å": 0.3, "s_electrons_gained_in_r²SCAN": 0.23, "initial-state_shift_in_r²SCAN_eV": 0.05, "of_which_the_change_from_the_perfect_film_eV": 0.03, "shift_with_the_hole_eV": {"r²SCAN": -0.65, "LAK": -0.63, "HSE06": -0.71}}, {"line": "In 3d of atom 6", "is": "a metal with a share of the trapped electrons", "neighbours": "O at 2.10, 2.11, 2.17 and 2.18 Å; nearest metal In at 2.86 Å", "from_the_defect_Å": 2.38, "in_the_perfect_film": "O at 2.10, 2.11, 2.13, 2.15, 2.26 and 2.56 Å; nearest metal In at 3.08 Å", "moved_from_there_Å": 0.31, "s_electrons_gained_in_r²SCAN": 0.07, "initial-state_shift_in_r²SCAN_eV": -0.1, "of_which_the_change_from_the_perfect_film_eV": 0.13, "shift_with_the_hole_eV": {"r²SCAN": -0.62, "LAK": -0.68, "HSE06": -0.68}}], "other_atoms_within_4_Å": {"columns": "the atom (and its neighbours), its distance from the defect in Å, its initial-state shift in r²SCAN, and the change in that from the perfect film, in eV", "rows": ["O 164 (InGa2) 2.70 0.68 -0.15", "O 88 (InGaZn) 2.74 -0.40 -0.14", "O 138 (In2Ga) 2.74 -0.45 -0.14", "O 81 (In2Ga) 2.80 -0.49 -0.46", "O 115 (InGa2Zn) 2.98 0.03 -0.11", "O 153 (In2Ga, was In3Ga) 2.99 -0.65 -0.64", "O 163 (InGa2Zn) 3.01 0.29 -0.29", "Ga 24 (4 O) 3.04 -0.07 -0.09", "O 123 (In3) 3.04 -0.53 0.07", "Ga 42 (4 O) 3.15 0.53 -0.07", "O 127 (In2Ga) 3.17 -0.02 0.05", "O 75 (InGa2) 3.17 -0.27 -0.04", "In 18 (6 O) 3.46 -0.40 -0.15", "In 5 (5 O) 3.58 -0.18 -0.16", "O 148 (InGaZn2) 3.71 0.22 -0.41", "Zn 68 (5 O) 3.72 -0.05 -0.31", "In 22 (6 O) 3.82 -0.28 -0.32", "O 159 (InGa2) 3.83 -0.06 -0.15", "In 23 (5 O) 3.95 -0.02 0.07"]}, "initial-state_shifts_in_r²SCAN_of_the_cell's_95_O": {"mean_change_from_the_perfect_film_of_the_13_within_4_Å_eV": -0.24, "greatest_eV": {"here": 0.72, "at_the_same_sites_in_the_perfect_film": 0.83}, "number_over_+0.8_eV": {"here": 0, "at_the_same_sites_in_the_perfect_film": 1}}, "rough_addition_to_the_shifts_beside_the_defect_if_it_were_alone,_with_no_background_or_free_carriers,_as_a_point_charge_in_the_film's_calculated_static_permittivity_eV": -0.21, "mean_seconds_for_one_hole_on_16_vCPUs,_with_the_last_two_starting_from_r²SCAN's_orbitals": {"the start in PBEsol": 249, "r²SCAN": 440, "LAK": 508, "HSE06": 2387}, "run_times": ["r²SCAN ground state, with core levels and field gradients, in VASP, 2 runs (168 atoms): 696 to 793 s each on 16 vCPUs (AMD EPYC, Intel Xeon).", "single points with a core hole in r²SCAN, then LAK, then HSE06, in VASP, 4 runs (168 atoms): 2,786 to 4,758 s each on 16 vCPUs (AMD EPYC, Intel Xeon).", "LAK ground state, with core levels and field gradients, in VASP (168 atoms): 690 s on 16 vCPUs (Intel Xeon).", "HSE06 ground state, with core levels and field gradients, in VASP (168 atoms): 3,844 s on 16 vCPUs (Intel Xeon)."]}